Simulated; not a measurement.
{"property": "core-level binding energies and their shifts (XPS)", "surface": "bare Si₀.₅Ge₀.₅(100), with buckled dimers (p(2×2))", "species": "PH3 (phosphine), adsorbed whole. Its P is bonded to 1 Si of the surface.", "structure_from": "r²SCAN+rVV10 in our DFT code relaxed it, after a search with a learned potential. It's the lowest structure found in which the adsorbate stays whole, and its reactions, which may lead lower, weren't searched for. In that functional it lies at -1.27 eV from the clean slab and the free adsorbate.", "series": ["Core levels after adsorption of the hydrides of Si, P, S and Cl on bare Si₀.₅Ge₀.₅(100), with buckled dimers (p(2×2)), changing the element", "Core levels after adsorption of the hydrides of group 15 on bare Si₀.₅Ge₀.₅(100), with buckled dimers (p(2×2)), changing the element", "Core levels after adsorption of PH3 on the bare (100) faces of group IV, changing the crystal", "Core levels after adsorption of PH3 on Si₀.₅Ge₀.₅(100), changing how the surface is ended"], "slab": "The slab was cut from the bulk crystal, with 7 atomic layers and an H-capped back. The lowest 2 layers and their H are held. Here its cell has 28 Si, 28 Ge, 19 H and P in all, on 1.22 nm², which makes 0.82 of the added species per nm². The alloy is one random arrangement, with each layer half Ge and every dimer Si–Ge, whereas Ge gathers at a real face.", "definition": "A binding energy is the energy that takes one electron out of that atom's core shell, with the other electrons relaxed and the nuclei held, as in the main line of an X-ray photoelectron spectrum (XPS). It counts from the clean face's vacuum level, with the substrate's own lines held where they are on the clean face, as spectra are aligned in practice. A measured spectrum counts from the sample's Fermi level, and so lies several eV lower, so it's the distances between the lines here, the substrate's included, that compare with one. A shift is this line less the other, so that a positive one is a higher binding energy. Its initial-state part is the change in the depth of the shell's Kohn–Sham level without a hole, and its final-state part is the rest, which is negative where the hole is better screened. Satellites, multiplets and vibrations are left out.", "method": "Plane-wave PAW DFT in VASP 6.6.1, in r²SCAN, HSE06 and PBEsol, all on that one structure, with a cutoff of 450 eV, real-space projectors, Gaussian smearing of 0.05 eV, a shifted 2×2 mesh, and the Coulomb kernel cut off across the vacuum. The PAW files are Si_GW, Ge_d, H and P_GW. Each energy is the difference of two self-consistent total energies, with and without the hole (ΔSCF). The hole is spherical and has no spin, and the rest of the core is frozen. The runs have no spin. The electron leaves the slab. Our own classical correction turns the thin slab, with a hole in every cell, into a thick solid with one hole. It treats the hole as a charge in a layered dielectric (after Komsa and Pasquarello, Phys. Rev. Lett. 110, 095505, 2013), whose permittivity is the slab's own answer to a field in r²SCAN. With a hole the bands' fillings are held, with few or no empty bands, so VASP's warnings of too few bands and of their order are expected. The energy is minimised until a step gains under 3 meV, or for at most 16 steps (twice, if those still gain over 30), in PBEsol from the ground state's orbitals, and then in each other functional from the last one's. That aims at the state which grows out of the ground state, though where the hole pulls an empty level down, electrons can drift into it. Ge's 3d shell is in the valence, so a hole in its 3p shell stands in for one in 3d. HSE06 took one point of that mesh, plus r²SCAN's change from there to the whole mesh. Charges are Bader's, from critic2, and count the hole's own. They're only a rough guide to a shift, since a hole makes its atom's basin swell, and the border between two atoms of one element moves easily. So a species' gain of Bader electrons overstates what the hole draws from the slab, most of all where its atom is bonded to the surface. A bond here is a distance within about 0.4 Å of the sum of two covalent radii.", "scale": "The calculation gives only differences, so each functional is made to match one measured line of each element, which no shift depends on: P 2p3/2 at 137.04 eV in PH3 gas (our estimate from the 136.87 eV of Perry et al., 1974, on a later calibration); Si 2p3/2 at 107.1 eV in SiH4 gas (our estimate from the 107.3 eV that Ozaki et al., 2016 give for Si 2p, which we take for the doublet's centre); Ge 3d5/2 at 36.85 eV in GeH4 gas (our estimate from the unresolved doublet's 36.9 eV in Perry and Jolly, 1973, on a later calibration).", "known_errors": "Our lab check was on bare and ended faces of Si, Ge, diamond and SiC, small organic molecules on Si and Ge, and bare III–V faces. r²SCAN missed 31 measured shifts between two lines of one element in one sample by 0.12 eV on average, or 25% of their mean size (HSE06 by 0.12 eV and PBEsol by 0.14 eV), and by 0.6 at most, and had the right sign in 24 of the 25 of 0.2 eV or more. It missed 6 distances between lines of unlike elements by 0.17 eV on average, or 0.06% (HSE06 by 0.16 eV and PBEsol by 0.24 eV), and by 0.3 at most. In a change of those from one species or surface to another it missed by 0.23 eV, or 25% of the changes' mean size. That met our own marks. It had no case like this one, with such a species on this sort of substrate, so these values' errors may be larger. On the molecules by which we chose the PAW files, r²SCAN's shifts differed on average from those of all-electron PySCF, whose whole core relaxes, by 0.25 eV for P (7%; 6 molecules; 0.10 eV in the final-state part alone), 0.18 eV for Si (7%; 6 molecules; 0.11 eV in the final-state part alone) and 0.04 eV for Ge (1%; 5 molecules; 0.10 eV in the final-state part alone). In tests on a few insulators and semiconductors, a line moved by 0.03 eV on average and 0.16 at most with the holes twice as far apart, at the same coverage (21 holes, in PBEsol); by 0.03 eV on average and 0.10 at most with a thicker slab (9 holes, in PBEsol); by 0.01 eV on average and 0.08 at most with a finer k-mesh (15 holes, in PBEsol); by 0.03 eV on average and 0.13 at most with a cutoff of 600 eV and exact projectors (9 holes, in r²SCAN). Between our thin slabs of one compound, the distance of the substrate's own lines from each other varies by up to about 0.4 eV (0.7 in SrTiO₃). No shift of a surface species from a free molecule was checked against measurements, and such a one also has the error of the face's vacuum level. The lines are for this coverage, and include the field of the species in the other cells. In three PBEsol tests outside metals, a quarter of the coverage moved a line by 0.14 to 0.37 eV, or 14 to 27% of the species' change to the vacuum level. A line also depends on its structure: bonds 0.02 Å shorter moved one molecule's Hf 4f by 0.22 eV.", "substrate": {"about": "Its own lines are of a hole on one atom near the clean slab's middle, which is only 4 Å under its outermost atoms, moved by their initial-state shifts to the mean of that element's atoms there.", "binding_energy_eV": {"Si 2p3/2": {"r²SCAN": 104.21, "HSE06": 104.23, "PBEsol": 104.29}, "Ge 3d5/2": {"r²SCAN": 33.92, "HSE06": 33.94, "PBEsol": 33.93}}, "standard_deviation_of_those_atoms'_levels_in_r²SCAN_eV": {"Si": 0.13, "Ge": 0.08}, "electronic_permittivity_in_the_slab's_middle_in_r²SCAN": 13.7, "change_of_the_vacuum_level_from_the_clean_face's_in_r²SCAN_eV": -0.7}, "lines": [{"line": "P 2p3/2", "atom": "P1", "which_is": "P in PH3, bonded to 3 H, and to Si of the surface", "atoms_like_it_with_itself": 1, "bond_lengths_ang": {"H": [1.41, 1.41, 1.42], "surface Si": [2.29]}, "height_over_the_clean_face's_outermost_heavy_atom_ang": 1.3, "binding_energy_eV": {"r²SCAN": 136.81, "HSE06": 136.84, "PBEsol": 136.57}, "shifts": [{"from": "free PH3's P bonded to 3 H", "eV": {"r²SCAN": -0.23, "HSE06": -0.2, "PBEsol": -0.47}, "initial-state_part_in_r²SCAN_eV": 2.67, "final-state_part_in_r²SCAN_eV": -2.9}], "in_r²SCAN": {"bader_charge_without_and_with_the_hole_e": [1.29, 0.02], "species'_gain_of_bader_electrons_with_the_hole": 0.49, "correction_for_the_hole's_images_already_included_eV": 2.44}}, {"line": "Si 2p3/2", "atom": "Si2", "which_is": "surface Si bonded to Si and 2 Ge, and to P of the species", "atoms_like_it_with_itself": 1, "bond_lengths_ang": {"Si": [2.35], "Ge": [2.41, 2.52], "species P": [2.29]}, "height_over_the_clean_face's_outermost_heavy_atom_ang": -0.7, "binding_energy_eV": {"r²SCAN": 104.64, "HSE06": 104.69, "PBEsol": 104.71}, "shifts": [{"from": "the substrate's own line", "eV": {"r²SCAN": 0.43, "HSE06": 0.46, "PBEsol": 0.42}, "initial-state_part_in_r²SCAN_eV": 0.28, "final-state_part_in_r²SCAN_eV": 0.15}], "in_r²SCAN": {"bader_charge_without_and_with_the_hole_e": [0.29, -0.52], "correction_for_the_hole's_images_already_included_eV": 2.26}}], "agreement_of_the_functionals": {"shifts_whose_sign_they_agree_on": 2, "shifts_whose_sign_they_disagree_on": 0, "their_mean_span": "0.15 eV, or 47% of the shifts' mean size"}, "clean_face's_top_atoms'_binding_energies_in_r²SCAN_eV": ["Si bonded to 3 Ge, 0.9 Å deep: 104.36", "Si bonded to Si and 2 Ge, 0.9 Å deep: 104.31", "Si bonded to 2 Si and Ge, 0.9 Å deep: 104.28", "Si bonded to Si and 3 Ge, 1.6 Å deep: 104.17"], "structure": {"about": "In Å, with z along the outward normal. The atoms with lines are numbered, and the rest of the species and the slab's nearest atoms follow.", "cell_ang": [[11.067, 0.0, 0.0], [0.0, 11.067, 0.0], [0.0, 0.0, 22.0]], "atoms": ["P1 0.00 0.00 0.00", "Si2 -0.77 0.87 -1.97", "H 0.99 -1.00 -0.13", "H 0.63 0.92 0.87", "H -0.94 -0.61 0.85", "Si -1.67 -1.04 -3.02", "Ge 1.23 1.83 -2.89", "Ge -2.57 2.49 -1.28", "Ge 2.97 -2.94 -1.37", "Si -2.91 0.30 -4.50", "Ge -0.12 3.10 -4.47", "Ge -3.31 -1.92 -1.39", "Ge -1.61 4.26 -2.81"]}, "run_times": ["the ground state of a slab in VASP, in PBEsol and then r²SCAN, with its answer to a field (76 atoms): 530 s on 16 vCPUs (Intel Xeon).", "the ground state of a slab in VASP, in PBEsol and then r²SCAN and then HSE06 (76 atoms): 1,261 s on 16 vCPUs (AMD EPYC).", "a core hole of a slab in VASP, in PBEsol and then r²SCAN, 2 runs (76 atoms): 290 to 561 s each on 16 vCPUs (AMD EPYC, Intel Xeon).", "a core hole of a slab in VASP, in PBEsol and then r²SCAN and then HSE06, 2 runs (76 atoms): 739 to 790 s each on 16 vCPUs (AMD EPYC)."]}